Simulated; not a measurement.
{"formula": "La8PtAs3Te4", "space_group": "R-3m", "property": "electric field gradients and quadrupole couplings", "method": {"name": "r²SCAN+rVV10", "program": "dft", "known_error": "In our tests on 74 crystals, none a known magnet or with a U, 83 quadrupole couplings lay typically 10% from the measured ones, but small ones can be far off, and in four salts with nearly degenerate d orbitals Fe's Mössbauer splittings were mostly 1.6 to 3 times too large."}, "notes": ["The gradients are for atoms at rest. Vzz is the tensor's principal value of largest size. A coupling is the size of eQVzz/h, for the isotope's tabulated quadrupole moment Q (Stone, IAEA, INDC(NDS)-0833, 2021). A site's number counts its element's sites in the structure's order.", "Spin–orbit coupling is left out, which can move the gradients at and beside Pt and Te. In our tests it moved some heavy elements' by next to nothing, and Bi's in Bi₂Se₃ by over half.", "The gradients are those of the magnetic state, whose order, uneven filling of the orbitals or slight distortion can give a site a gradient or an asymmetry that the structure's symmetry forbids. Where it makes a site's atoms differ, the largest is given. An NQR line leaves out the hyperfine field of that order, which would split it."], "caution": "The crystal's structure or ground state is in some doubt; see the notes after the results.", "values": {"sites": {"La1": {"Vzz_1e21_V_per_m2": 0.55, "asymmetry": 0.0, "isotope": "139La", "quadrupole_coupling_size_MHz": 2.72, "highest_NQR_line_MHz": 0.582}, "La2": {"Vzz_1e21_V_per_m2": 1.79, "asymmetry": 0.08, "isotope": "139La", "quadrupole_coupling_size_MHz": 8.93, "highest_NQR_line_MHz": 1.91}, "Pt": {"Vzz_1e21_V_per_m2": null}, "As": {"Vzz_1e21_V_per_m2": -1.47, "asymmetry": 0.78, "Vzz_axis": "at right angles to c", "isotope": "75As", "quadrupole_coupling_size_MHz": 11.0, "highest_NQR_line_MHz": 6.05}, "Te1": {"Vzz_1e21_V_per_m2": 1.31, "asymmetry": 0.0}, "Te2": {"Vzz_1e21_V_per_m2": 1.66, "asymmetry": 0.65}}}, "structure": {"cell": {"a": 8.865, "c": 22.213}, "sites": [["La", "6c", 0, 0, 0.2583], ["La", "18h", 0.1633, 0.8367, 0.0737], ["Pt", "3a", 0, 0, 0], ["As", "9e", 0.5, 0, 0], ["Te", "3b", 0, 0, 0.5], ["Te", "9d", 0.5, 0, 0.5]], "relaxed_in": "r²SCAN+rVV10", "starting_structure": "a calculated one from the Alexandria database"}, "ground_state": {"method": "r²SCAN+rVV10", "program": "dft", "energy_above_hull_meV_per_atom": 28, "magnetic_order": "ferromagnetic"}, "notes_on_the_results": {"notes": ["In 10²¹ V/m², Vzz comes out as −3.19 (asymmetry 0.00) at Pt. That isn't given as a value, since it's what is left of large parts that cancel, on which our codes have disagreed.", "By Löwdin's projections, As's p orbital along the axis of Vzz holds 1.32 electrons, and the two across it 1.32 each on average. These counts move charge from anions to cations, so they compare only between sites with like neighbours, and to about 0.03 electron. In our tests an imbalance of under 0.2 electron followed the gradient poorly.", "At La1, La2, Te1 and Te2, a coarser mesh of k-points may change the gradient by up to a quarter, or by 0.04 × 10²¹ V/m² where it is small.", "The remaining notes are on the crystal's structure and ground state.", "DFT often gives a metal weak moments that the real one lacks, so this one's may not be real."]}, "run_times": {"this_property": ["r²SCAN+rVV10 single point with electric field gradients, 2 runs (16 atoms, spin-polarised): 46 s (6×6×6 k-mesh) and 60 s (7×7×7 k-mesh) on 16 vCPUs (AMD EPYC).", "r²SCAN+rVV10 single point (16 atoms, 432 k-points, spin-polarised): 98 s on 16 vCPUs (AMD EPYC).", "Together these used 54 vCPU-minutes."]}}